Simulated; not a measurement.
{"formula": "CdCr2S4", "space_group": "Fd-3m", "property": "the elastic constants, and the bulk, shear and Young's moduli, in HSE06", "method": {"name": "small strains in HSE06, starting from the crystal as relaxed in HSE06", "program": "dft", "run_in": "HSE06", "as_run": ["The DFT code strained the relaxed crystal in HSE06. Its stresses aren't corrected for its coarse k-mesh, since r²SCAN may not hold this insulator's state."], "in_general": "The crystal is relaxed in HSE06, with D3 dispersion if its ground state is in HSE06+D3 or has layers, chains or molecules, and strained slightly along each independent direction, in its magnetic order. Each cell's atoms are relaxed on a coarse k-mesh, and r²SCAN's change of stress on a fine one corrects for that, except in magnetic, correlated or nearly gapless insulators. The moduli are Hill's means at 0 K. The DFT code relaxes the crystal and each strained cell's atoms, and gives the stresses. Our own scripts combine them and fit the constants."}, "notes": ["The DFT code strained the relaxed crystal in HSE06. Its stresses aren't corrected for its coarse k-mesh, since r²SCAN may not hold this insulator's state."], "structure": {"origin_choice": 2, "cell": {"a": 10.283}, "sites": [["Cd", "8a", 0.125, 0.125, 0.125], ["Cr", "16d", 0.5, 0.5, 0.5], ["S", "32e", 0.2655, 0.2655, 0.2655]], "relaxed_in": "HSE06", "starting_structure": "a measured one from the Crystallography Open Database"}, "values": {"bulk_modulus_in_HSE06_in_GPa": 89, "shear_modulus_in_HSE06_in_GPa": 36, "Young's_modulus_in_HSE06_in_GPa": 96}, "notes_on_the_results": {"notes": ["Elastic constants in GPa (atoms relaxed under strains of about 1%): C₁₁ = 122, C₁₂ = 73.0, C₄₄ = 47.6.", "A polycrystal, by Hill's mean: bulk modulus 89.2 GPa, shear modulus 36.3 GPa, Young's modulus 96.0 GPa, Poisson's ratio 0.32."]}, "run_times": {"this_calculation": ["HSE06 relaxation in a fixed cell for the elastic constants, 3 runs (14 atoms, 3×3×3 k-mesh, spin-polarised): from 1.9 min (4 steps) to 5.2 min (5 steps) on 16 vCPUs, summing to 11 min."]}}